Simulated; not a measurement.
{"formula": "Y8CSe4S3", "space_group": "R-3m", "property": "plasma frequency and Fermi velocity", "method": {"name": "r²SCAN", "program": "The DFT code and BoltzTraP2 26.3.1", "known_error": "In our tests on 28 metals, its plasma frequencies missed the measured ones by 13% in the median and were mostly too high, most of all in the magnets Fe and FeSn, at 1.7 and 2.6 times the measured."}, "notes": ["BoltzTraP2 interpolated the bands from 489 irreducible k-points. The sums over the Fermi surface are at 300 K, without spin–orbit coupling. The plasma frequency is Drude's, unscreened. All electrons are taken to have one mean free path λ, which isn't calculated. Correlations that make electrons heavier are left out."], "structure": {"cell": {"a": 7.867, "c": 19.739}, "sites": [["Y", "6c", 0, 0, 0.2573], ["Y", "18h", 0.154, 0.846, 0.0716], ["C", "3a", 0, 0, 0], ["Se", "3b", 0, 0, 0.5], ["Se", "9d", 0.5, 0, 0.5], ["S", "9e", 0.5, 0, 0]], "relaxed_in": "r²SCAN", "starting_structure": "a calculated one from the Alexandria database"}, "values": {"plasma_frequency_eV": 2.93, "rms_fermi_velocity_1e5_m_per_s": 4.83, "resistivity_times_mean_free_path_1e-16_ohm_m2": 30.2, "lowest_plasma_frequency_eV": 2.54, "highest_plasma_frequency_eV": 3.1, "resistivity_times_mean_free_path_along_best_axis_1e-16_ohm_m2": 27.4, "resistivity_times_mean_free_path_along_worst_axis_1e-16_ohm_m2": 38.1}, "ground_state": {"method": "r²SCAN", "program": "dft", "energy_above_hull_meV_per_atom": 0, "magnetic_order": "none"}, "notes_on_the_results": {"notes": ["The plasma frequency is 3.10 eV in the ab plane and 2.54 along c, with a root mean square of 2.93. On their own k-mesh, these sums have 0.31 states per eV and atom at the Fermi level.", "The resistivity times λ is 27.4 × 10⁻¹⁶ Ω m² in the ab plane and 38.1 along c, with a harmonic mean of 30.2."]}, "run_times": {"this_property": ["r²SCAN single point with band energies, 7 runs (16 atoms, 5×5×5 k-mesh): from 10 s (bands at 32 k-points) to 37 s (bands at 320 k-points) on 16 vCPUs (AMD EPYC), summing to 2.6 min.", "BoltzTraP2, band interpolation and Boltzmann transport, 4 runs (16 atoms, 5 bands): from 3 s (80 irreducible k-points) to 4 s (489 irreducible k-points) on 4 vCPUs (AMD EPYC), summing to 14 s.", "Together these used 43 vCPU-minutes."]}}